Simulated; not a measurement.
{"formula": "NaCeCuTe3", "space_group": "Cmcm", "property": "orbital make-up of the electronic states", "method": {"name": "r²SCAN+rVV10, with Löwdin's projections of the states", "program": "our DFT code", "known_error": "In our tests on 61 crystals, our DFT code and VASP agreed within 0.05 eV on a centre and 1 point on a share nine times in ten, but another choice of orbitals often changes a share by 10 to 60% of itself, and typically moves a centre by 0.1 eV, or by 0.3 for an early metal's d and 0.7 for a metal's p."}, "notes": ["Our DFT code projects the states on free atoms' orbitals, made orthogonal by Löwdin's method, and our own script averages over energy, so counts and shares are approximate.", "A shell's centre is the mean energy of the middle 80% of its filled states, over all its element's atoms, and its marks are the means around their 10% and 90% points. Its count includes its share of the bonds, so a formally empty shell has one too.", "Energies are from the valence-band top, and states are counted down to −12 eV, or −17 for Ce 5d, Te 5s and Te 5p. A shell may have gaps between its marks, so its centre is a mean and needn't be a level. Weight in a distant band can pull a mark far out, and the centre too.", "The shares of the highest filled and the lowest empty state are means over any states that are degenerate with them. Those within 0.3 eV can differ, since a flatter band nearby can outweigh that state.", "The rest of the states lies in shells that aren't named, such as most elements' outer s, or in no orbital, as between the atoms. Most metals' empty p shells aren't projected on, so their neighbours' counts and shares take in part of that weight.", "The d shell of Ce is wide enough to take in part of the neighbours' states, so its weight in the filled states can be too high.", "These states are calculated without spin–orbit coupling, which would split Ce 4f and Te 5p.", "The remaining notes are on the crystal's structure and ground state.", "r²SCAN leaves the 4f electron of trivalent Ce at the Fermi level, which can make an insulator a metal. A partly filled 4f shell has several states in r²SCAN, and a calculation can end in one that is up to 0.1 eV per atom above the lowest.", "r²SCAN+rVV10 puts Cu's and Ag's filled d levels too high, so such a compound's gap is typically 0.6 to 1.1 eV too narrow, and can close.", "With spin–orbit coupling a gap in r²SCAN+rVV10 is usually too narrow, so it needn't be nearer the real one than the gap without."], "caution": "The crystal's structure or ground state is in some doubt; see the notes after the results.", "structure": {"cell": {"a": 4.293, "b": 14.34, "c": 11.398}, "sites": [["Na", "4c", 0, 0.2425, 0.25], ["Ce", "4a", 0, 0, 0], ["Cu", "4c", 0, 0.5258, 0.25], ["Te", "4c", 0, 0.9176, 0.25], ["Te", "8f", 0, 0.3594, 0.5734]], "relaxed_in": "r²SCAN+rVV10", "starting_structure": "a calculated one from the Alexandria database"}, "values": {"filled_shells": {"Ce 5d": {"electrons_per_atom": 2.3, "centre_eV": null, "lower_mark_eV": null, "upper_mark_eV": -0.7}, "Ce 4f": {"electrons_per_atom": 1.1, "centre_eV": -0.6, "lower_mark_eV": -1.9, "upper_mark_eV": -0.1}, "Cu 3d": {"electrons_per_atom": 9.8, "centre_eV": -2.09, "lower_mark_eV": -3.0, "upper_mark_eV": -0.8}, "Te 5s": {"electrons_per_atom": 1.7, "centre_eV": -10.46, "lower_mark_eV": -10.9, "upper_mark_eV": -8.6}, "Te 5p": {"electrons_per_atom": 4.6, "centre_eV": -2.01, "lower_mark_eV": -3.6, "upper_mark_eV": -0.5}}, "shares_within_0.3_eV_of_the_valence_band_top_percent": {"Te 5p": 50, "Ce 4f": 25, "Cu 3d": 19, "Ce 5d": 4, "the rest": 2}, "shares_within_0.3_eV_of_the_conduction_band_bottom_percent": {"Ce 4f": 96, "Te 5p": 2, "Ce 5d": 1, "the rest": 1}, "shares_of_the_highest_filled_state_percent": {"Te 5p": 41, "Ce 4f": 39, "Cu 3d": 20, "the rest": 1}, "shares_of_the_lowest_empty_state_percent": {"Ce 4f": 98, "Cu 3d": 1, "the rest": 1}}, "ground_state": {"method": "r²SCAN+rVV10", "program": "our DFT code", "energy_above_hull_meV_per_atom": 43, "magnetic_order": "none"}, "notes_on_the_results": {"notes": ["Part of Ce 5d lies far down, among the s bands, which pull its lower mark down to −9.2 eV, and can pull its centre too, which comes out at −2.75 eV, so neither is given as a value.", "The remaining notes are on the crystal's structure and ground state.", "Its Ce comes out tetravalent, with no moment, which is doubtful in a compound without N, O, F or Cl: in our tests Ce was trivalent in all 30 such compounds that had a gap and a measured structure, though most of their formulas ask for that. So the real crystal, if it exists, may have moments on Ce, and then a narrower gap or none, whatever the method's usual error."]}, "run_times": {"this_property": ["Our DFT code, r²SCAN+rVV10 single point with density of states (12 atoms, 147 k-points, 980-point k-mesh for the density of states): 2.1 min on 16 vCPUs (Intel Xeon)."]}}